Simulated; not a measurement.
{"formula": "Ni9Zn2Ga", "space_group": "P4/mmm", "property": "magnetic ground state among collinear orders", "method": {"name": "r²SCAN", "program": "dft", "known_error": "On metals of V to Ni other than oxides and halides in our tests, it told rightly whether a magnet has a net moment or is an antiferromagnet in 82 of 96, made strong magnets' net moments 14% too large on average, and gave moments to 13 of 22 that have no magnetic order. Its competing phases and elements may have used any of our builds. Put on one zero, their energies agreed within 0.13 meV per atom in nine of ten, but about one magnetic run in fifty ended in another state."}, "notes": ["The moments are spins alone, and a site's is that within a sphere whose radius is about 0.4 of its atom's shortest bond.", "A label such as Ni1 counts that element's sites, in the structure's order.", "Moments that are too large can reverse the polarisation's sign, as they do in iron.", "In our tests r²SCAN made most magnetic metals' net moments too large, a few by over half. A weak moment can be several times too large, and even a large one may not be real."], "caution": "Some of these results are doubtful; see the notes after them.", "values": {"magnetic_order": "ferromagnetic", "kind_of_order_is_decided_in_this_method": true, "net_moment_μB_per_formula_unit": 3.87, "magnetisation_T": 0.34, "site_moments_μB": {"Ni1": 0.42, "Ni2": 0.53, "Ni3": 0.53, "Ni4": 0.46}, "spin_polarisation_at_fermi_level_percent": -62, "list_of_orders": [{"order": "parallel spins", "energy_meV_per_magnetic_atom": 0}, {"order": "spins opposed in none of the Ni2–Ni3 pairs at 2.50 Å and all of the Ni1–Ni3 pairs at 3.53 Å (0.5 μB on only 5/9 of the Ni)", "energy_meV_per_magnetic_atom": 23}, {"order": "spins opposed in half of the Ni1–Ni4 pairs at 2.50 Å, half of the Ni2–Ni3 pairs at 2.50 Å and half of the Ni1–Ni3 pairs at 3.53 Å (0.2 to 0.6 μB on Ni)", "energy_meV_per_magnetic_atom": 26}]}, "structure": {"cell": {"a": 3.539, "c": 10.582}, "sites": [["Ni", "1a", 0, 0, 0], ["Ni", "2e", 0, 0.5, 0.5], ["Ni", "2g", 0, 0, 0.3333], ["Ni", "4i", 0, 0.5, 0.1666], ["Zn", "2h", 0.5, 0.5, 0.3337], ["Ga", "1c", 0.5, 0.5, 0]], "relaxed_in": "r²SCAN", "starting_structure": "a calculated one from the Alexandria database"}, "ground_state": {"method": "r²SCAN", "program": "dft", "energy_above_hull_meV_per_atom": 16}, "notes_on_the_results": {"notes": ["By their coarse meshes of k-points, the list's energies can be several meV off.", "The polarisation is averaged over about 0.1 eV, and is negative since it favours the minority spin.", "This is the lowest state found from 22 collinear starts. The list's distances and energies, per Ni, are from rougher runs with fewer k-points, on the structure relaxed from parallel spins. The list leaves out further states, from +44 up."]}}